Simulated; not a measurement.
{"material": "amorphous SiO₂/largely crystalline HfO₂ with an oxide layer of 75% Nb and 25% La", "family": "dipole layers between amorphous silica and largely crystalline hafnia", "design": {"dopant": "Nb", "codopant": "La", "share": 25}, "added_cations_1e14_per_cm2": {"La": 1.81, "Nb": 5.44}, "method": "Learned potentials made this structure. NEP89 quenched the two films, and PET-MAD relaxed them, and then, with every mass set to 25 u, melted the middle of the stack at 5000 K, held it at 3200 K for 4.5 ps, cooled it to 1400 K in 9 ps and then to 100 K, and relaxed it. r²SCAN at 500 eV (PAW, Γ point, dipole correction) then relaxed it for up to 12 steps, towards 0.12 eV/Å. Atoms tagged 0 stayed where the potentials put them, and those tagged 2 moved as one body. The undoped stacks' and crystalline oxides' values were calculated beforehand in the DFT code, with the same PAW files. A threshold shift is the vacuum step of a blank, which is the same stack with a layer of HfO₂, less this stack's.", "check_against_measurements": "This method missed its check: for six elements, differences between mean shifts were 0.32 V off, where 0.25 was allowed and predicting no change gives 0.44. That supports a large change's direction, and not its size. The other quantities are unchecked. No measured shift was compared for Nb.", "limits": "There is no silicon channel, gate metal or fixed charge, and the layer was put at the interface by hand. The potentials have no explicit long-range electrostatics. PET-MAD's energies favour large dipoles more than r²SCAN's do, so it probably exaggerates differences between layers. The slab's free faces can set its gap. The melt's height is fixed by an assumed volume for each oxide, which the added thickness mostly repeats.", "note": "This is one small glass. Its step scatters from glass to glass by 0.6 to 1.2 V, depending on the layer, so only the mean of many is a prediction. A state's shares are as the DFT code divides it among the atoms, and another division would give other shares.", "zero_of_the_shifts": "The blank only adds HfO₂ to HfO₂, which should shift nothing, yet its vacuum step lies 0.26 ± 0.05 V from that of the stack with no layer, for an unknown cause. So the zero of these shifts is unsure by about that much, and those from the blank were mostly more negative than the measured ones. This layer's mean shift is negative from the blank and positive from the stack with no layer, so the calculation doesn't show which way it moves a threshold.", "threshold_shift_of_all_cells_V": {"mean": -0.256, "standard_error": 0.071, "cells": 127, "mean_from_the_stack_with_no_layer": 0.009}, "r2SCAN": {"vacuum_step_hafnia_less_silica_eV": -1.171, "slab_gap_eV": 3.522, "highest_filled_state_shares": {"Si": 0.0, "O": 0.92, "Hf": 0.03, "Nb": 0.01, "La": 0.04}, "lowest_empty_state_shares": {"Si": 0.01, "O": 0.31, "Hf": 0.02, "Nb": 0.65, "La": 0.01}, "threshold_shift_V": -0.746, "largest_force_left_eV_per_angstrom": 0.106, "dopants": {"La": {"effective_coordination_number": 3.54, "oxygen_bond_angstrom": 2.309, "share_of_its_oxygens_on_Si": 0.25, "share_of_its_oxygens_on_Hf": 0.25}, "Nb": {"effective_coordination_number": 4.5, "oxygen_bond_angstrom": 1.929, "share_of_its_oxygens_on_Si": 0.08, "share_of_its_oxygens_on_Hf": 0.56}}, "Si_O_Si_bridges": 46, "oxygens_on_one_Si": 4, "O_O_bonds": 0}, "structure_from_the_learned_potentials": {"cell_angstrom": [10.5, 10.5, 30.0], "elements": "Si Si O O Si O Si O O O O O Si O O O Si O O O O Si O O Si O O O O O Si O O O O O O Si O O Si O O O Si O O O O O O Si O Si O O O Si O Si Si O Si Si Si Si Si O Si O Si O O O O Hf O Hf O O Hf O O Hf Hf Hf O Hf Hf O Hf O O O O O O O O Hf Hf O O O Hf Hf O Hf O O O O O Hf O O Hf Hf O O O Hf O O O O O Hf O O O Hf Hf O O O O Hf Hf Hf O O O O Nb O Nb La Nb La O O O Nb O O O O O O O O Nb Nb O O O O O O", "tags": "11101100101010010100111100111001100011101110011100100000011110100000011022212222111112112111122221212221221222112112221111211121112221221121212111111111111111111111111111", "positions_angstrom": [[10.029, 7.536, 11.722], [10.167, 4.682, 11.388], [9.623, 7.597, 10.132], [8.092, 8.083, 7.87], [0.204, 2.878, 9.174], [8.626, 7.711, 12.578], [3.524, 4.917, 7.896], [3.116, 3.634, 6.951], [0.41, 0.746, 12.486], [4.098, 6.416, 5.404], [4.194, 3.551, 11.613], [0.769, 2.7, 5.975], [1.352, 10.041, 11.977], [2.774, 8.664, 6.374], [2.64, 6.227, 7.537], [7.521, 1.464, 9.892], [5.498, 5.743, 6.036], [0.343, 4.32, 9.943], [1.29, 6.825, 5.448], [4.812, 10.078, 5.968], [4.107, 9.106, 10.722], [4.987, 5.022, 11.618], [0.229, 6.079, 11.97], [3.323, 1.38, 10.525], [6.309, 0.128, 6.162], [5.06, 5.32, 7.542], [3.912, 8.975, 18.95], [4.32, 6.428, 11.133], [3.42, 4.201, 9.371], [6.863, 2.955, 7.605], [2.055, 2.389, 6.931], [5.168, 2.247, 9.205], [1.662, 9.99, 10.354], [10.346, 6.828, 7.789], [1.585, 2.335, 8.489], [8.13, 5.674, 8.883], [2.442, 7.418, 16.876], [7.328, 0.808, 11.378], [5.904, 1.024, 12.03], [6.619, 6.899, 5.98], [9.986, 1.894, 11.895], [10.2, 1.838, 10.276], [7.037, 7.102, 10.656], [3.594, 10.123, 8.403], [2.75, 7.057, 6.143], [8.56, 4.897, 11.306], [6.135, 4.675, 10.513], [7.65, 9.708, 11.222], [6.418, 1.572, 5.403], [9.166, 7.465, 5.548], [8.463, 1.557, 12.266], [3.431, 10.082, 6.796], [10.021, 4.987, 6.038], [7.791, 7.989, 6.263], [2.642, 0.963, 6.433], [6.151, 4.342, 5.429], [6.517, 0.387, 7.747], [4.385, 7.926, 11.816], [0.563, 8.641, 12.238], [3.212, 10.281, 9.978], [4.0, 2.831, 10.109], [9.66, 3.036, 7.958], [7.454, 5.562, 10.341], [9.029, 7.041, 8.709], [10.364, 6.546, 6.178], [6.956, 3.012, 5.972], [6.589, 1.735, 8.632], [8.534, 3.008, 5.576], [9.867, 3.431, 6.383], [10.405, 3.408, 12.358], [7.288, 8.244, 11.785], [7.341, 9.453, 5.709], [5.95, 7.413, 24.591], [8.342, 9.162, 22.584], [3.143, 0.412, 24.539], [5.506, 3.923, 19.279], [5.621, 2.163, 22.78], [9.759, 0.409, 23.069], [5.95, 0.413, 24.591], [3.093, 9.163, 22.582], [0.037, 7.435, 19.002], [6.934, 0.386, 20.661], [1.382, 9.134, 18.82], [2.8, 2.251, 20.41], [0.129, 3.925, 19.233], [7.094, 9.162, 24.169], [1.591, 7.419, 20.68], [8.04, 2.116, 20.466], [4.508, 7.412, 23.065], [3.982, 5.481, 19.071], [2.689, 9.109, 20.525], [1.64, 3.968, 20.723], [1.397, 2.3, 18.879], [5.621, 5.662, 22.779], [3.092, 2.164, 22.582], [0.701, 0.409, 24.595], [3.092, 5.666, 22.582], [5.12, 4.206, 17.043], [8.391, 3.913, 24.543], [8.034, 5.692, 20.497], [1.846, 5.66, 24.169], [5.95, 3.914, 24.593], [0.371, 9.161, 22.781], [2.454, 4.198, 16.66], [7.095, 5.662, 24.17], [1.846, 2.16, 24.169], [9.363, 5.609, 18.984], [7.095, 2.161, 24.17], [0.7, 3.91, 24.597], [3.141, 3.912, 24.538], [6.918, 7.46, 20.69], [4.219, 7.376, 20.865], [8.342, 2.163, 22.585], [2.608, 9.627, 17.222], [9.387, 9.286, 18.985], [3.142, 7.413, 24.541], [9.758, 7.41, 23.07], [4.509, 3.913, 23.065], [1.052, 0.535, 17.139], [4.242, 3.847, 20.942], [6.97, 3.876, 20.687], [2.65, 5.706, 20.564], [0.37, 5.66, 22.783], [9.454, 3.895, 20.937], [7.293, 5.254, 15.395], [9.426, 7.418, 20.858], [0.37, 2.161, 22.784], [5.388, 0.396, 19.204], [5.75, 1.293, 15.734], [1.687, 0.438, 20.583], [0.702, 7.41, 24.594], [1.847, 9.159, 24.168], [9.758, 3.91, 23.07], [6.517, 5.732, 19.058], [8.391, 7.413, 24.544], [8.391, 0.411, 24.542], [2.975, 1.833, 15.645], [8.059, 9.174, 20.477], [4.51, 0.414, 23.066], [0.174, 0.467, 19.191], [5.62, 9.163, 22.779], [4.206, 0.472, 20.824], [8.342, 5.664, 22.584], [4.875, 3.318, 14.673], [5.548, 4.98, 15.02], [2.584, 9.303, 15.255], [2.554, 7.5, 14.746], [4.198, 1.306, 13.382], [5.454, 7.468, 19.194], [9.66, 5.663, 15.919], [6.509, 2.112, 18.868], [2.724, 10.282, 12.742], [4.986, 7.033, 17.463], [4.554, 2.247, 16.585], [4.16, 0.384, 17.473], [9.395, 2.119, 18.996], [3.914, 6.101, 15.311], [10.064, 7.35, 17.108], [5.834, 8.281, 12.528], [0.967, 6.714, 14.597], [0.372, 2.436, 14.948], [1.493, 5.713, 18.731], [1.198, 2.447, 16.449], [3.254, 5.734, 17.294], [6.458, 9.121, 18.913], [3.337, 7.716, 13.037], [4.06, 2.436, 18.785], [9.48, 0.428, 20.955], [5.557, 5.31, 13.107], [10.458, 3.804, 17.156]]}, "structure_after_r2SCAN": {"cell_angstrom": [10.5, 10.5, 30.0], "elements": "Si Si O O Si O Si O O O O O Si O O O Si O O O O Si O O Si O O O O O Si O O O O O O Si O O Si O O O Si O O O O O O Si O Si O O O Si O Si Si O Si Si Si Si Si O Si O Si O O O O Hf O Hf O O Hf O O Hf Hf Hf O Hf Hf O Hf O O O O O O O O Hf Hf O O O Hf Hf O Hf O O O O O Hf O O Hf Hf O O O Hf O O O O O Hf O O O Hf Hf O O O O Hf Hf Hf O O O O Nb O Nb La Nb La O O O Nb O O O O O O O O Nb Nb O O O O O O", "tags": "11101100101010010100111100111001100011101110011100100000011110100000011022212222111112112111122221212221221222112112221111211121112221221121212111111111111111111111111111", "positions_angstrom": [[9.986, 7.52, 11.724], [10.14, 4.662, 11.389], [9.603, 7.599, 10.13], [8.092, 8.083, 7.87], [0.201, 2.871, 9.175], [8.577, 7.691, 12.566], [3.524, 4.917, 7.896], [3.116, 3.634, 6.951], [0.418, 0.74, 12.469], [4.098, 6.416, 5.404], [4.156, 3.526, 11.6], [0.769, 2.7, 5.975], [1.327, 10.005, 11.971], [2.774, 8.664, 6.374], [2.64, 6.227, 7.537], [7.503, 1.458, 9.903], [5.498, 5.743, 6.036], [0.336, 4.304, 9.955], [1.29, 6.825, 5.448], [4.812, 10.078, 5.968], [4.077, 9.062, 10.729], [4.957, 4.992, 11.63], [0.189, 6.065, 11.963], [3.303, 1.356, 10.511], [6.309, 0.128, 6.162], [5.06, 5.32, 7.542], [3.78, 8.912, 19.011], [4.283, 6.393, 11.146], [3.419, 4.196, 9.364], [6.863, 2.955, 7.605], [2.055, 2.389, 6.931], [5.162, 2.232, 9.207], [1.645, 9.951, 10.35], [10.346, 6.828, 7.789], [1.585, 2.335, 8.489], [8.13, 5.674, 8.883], [2.34, 7.34, 16.912], [7.29, 0.793, 11.385], [5.87, 1.035, 12.041], [6.619, 6.899, 5.98], [9.968, 1.87, 11.889], [10.187, 1.825, 10.269], [7.002, 7.086, 10.645], [3.594, 10.123, 8.403], [2.75, 7.057, 6.143], [8.532, 4.87, 11.295], [6.115, 4.657, 10.529], [7.578, 9.69, 11.224], [6.418, 1.572, 5.403], [9.166, 7.465, 5.548], [8.451, 1.509, 12.265], [3.431, 10.082, 6.796], [10.021, 4.987, 6.038], [7.791, 7.989, 6.263], [2.642, 0.963, 6.433], [6.151, 4.342, 5.429], [6.517, 0.387, 7.747], [4.333, 7.886, 11.845], [0.511, 8.628, 12.247], [3.197, 10.249, 9.98], [3.979, 2.812, 10.095], [9.66, 3.036, 7.958], [7.43, 5.55, 10.331], [9.029, 7.041, 8.709], [10.364, 6.546, 6.178], [6.956, 3.012, 5.972], [6.589, 1.735, 8.632], [8.534, 3.008, 5.576], [9.867, 3.431, 6.383], [10.372, 3.386, 12.36], [7.234, 8.221, 11.782], [7.341, 9.453, 5.709], [5.755, 7.328, 24.641], [8.147, 9.077, 22.634], [2.947, 0.327, 24.589], [5.348, 3.837, 19.335], [5.426, 2.078, 22.83], [9.564, 0.324, 23.119], [5.754, 0.328, 24.642], [2.898, 9.079, 22.632], [-0.109, 7.357, 19.061], [6.755, 0.297, 20.717], [1.241, 9.044, 18.86], [2.637, 2.166, 20.453], [-0.027, 3.829, 19.277], [6.898, 9.077, 24.219], [1.432, 7.334, 20.734], [7.874, 2.029, 20.51], [4.313, 7.328, 23.115], [3.836, 5.393, 19.111], [2.524, 9.027, 20.571], [1.469, 3.886, 20.762], [1.256, 2.212, 18.914], [5.426, 5.577, 22.829], [2.897, 2.079, 22.632], [0.505, 0.324, 24.645], [2.897, 5.581, 22.632], [4.965, 4.135, 17.091], [8.195, 3.829, 24.593], [7.881, 5.598, 20.542], [1.65, 5.575, 24.22], [5.754, 3.829, 24.643], [0.175, 9.076, 22.832], [2.301, 4.141, 16.665], [6.9, 5.577, 24.22], [1.65, 2.076, 24.219], [9.222, 5.522, 19.027], [6.899, 2.077, 24.22], [0.505, 3.826, 24.647], [2.945, 3.828, 24.588], [6.754, 7.377, 20.741], [4.05, 7.282, 20.908], [8.147, 2.079, 22.635], [2.479, 9.537, 17.253], [9.238, 9.197, 19.042], [2.947, 7.328, 24.591], [9.562, 7.325, 23.12], [4.314, 3.829, 23.115], [0.934, 0.445, 17.179], [4.063, 3.768, 20.988], [6.8, 3.787, 20.748], [2.495, 5.621, 20.601], [0.175, 5.576, 22.833], [9.28, 3.81, 20.979], [7.178, 5.152, 15.454], [9.254, 7.33, 20.91], [0.174, 2.076, 22.834], [5.235, 0.301, 19.255], [5.722, 1.297, 15.865], [1.51, 0.351, 20.629], [0.506, 7.326, 24.644], [1.651, 9.074, 24.218], [9.562, 3.825, 23.12], [6.363, 5.64, 19.129], [8.196, 7.328, 24.594], [8.196, 0.326, 24.592], [2.851, 1.776, 15.659], [7.89, 9.091, 20.522], [4.314, 0.329, 23.116], [0.019, 0.372, 19.232], [5.425, 9.078, 22.829], [4.028, 0.39, 20.867], [8.147, 5.58, 22.634], [4.736, 3.252, 14.711], [5.44, 4.906, 15.053], [2.48, 9.23, 15.293], [2.474, 7.428, 14.766], [4.106, 1.326, 13.343], [5.303, 7.386, 19.252], [9.551, 5.588, 15.983], [6.362, 2.026, 18.926], [2.701, 10.214, 12.743], [4.876, 6.963, 17.518], [4.435, 2.17, 16.635], [4.031, 0.292, 17.49], [9.246, 2.031, 19.046], [3.81, 6.026, 15.341], [9.956, 7.28, 17.166], [5.791, 8.229, 12.542], [0.891, 6.642, 14.619], [0.218, 2.344, 14.994], [1.363, 5.645, 18.764], [1.071, 2.349, 16.473], [3.116, 5.644, 17.332], [6.317, 9.038, 18.955], [3.279, 7.673, 13.06], [3.913, 2.34, 18.83], [9.301, 0.345, 20.995], [5.493, 5.237, 13.138], [10.334, 3.708, 17.205]]}, "run_times": ["melt and quench of 2 cells with the learned potential PET-MAD, 64 runs (170 atoms): 2,543 to 5,488 s each on 4 vCPUs (AMD EPYC, Intel Xeon).", "r²SCAN relaxation, 128 runs (170 atoms): 110 to 845 s each on 16 vCPUs (AMD EPYC, Intel Xeon).", "HSE06 single point, 4 runs (170 atoms): 463 to 545 s each on 16 vCPUs (AMD EPYC)."]}